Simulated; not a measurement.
{"formula": "NaHF2", "space_group": "R-3m", "property": "electronic permittivity and Born charges", "method": {"name": "HSE06 perturbation theory, with the ions held, on the structure from r²SCAN", "program": "dft", "known_error": "In our tests of HSE06 on 19 crystals without moments, the electronic permittivity was typically 2% from the measured one, and at worst 35% too low, but no tested crystal was molecular or hydrogen-bonded."}, "notes": ["The indices and the reflectance, at normal incidence, hold well below the gap and above the vibrations, and the polarisability is by Clausius and Mossotti's relation. A single permittivity is a mean over directions, and the single index and the reflectance follow from the mean electronic permittivity. The principal indices are listed lowest first, and the birefringence is their spread.", "Tensors have x along a and y in the plane of a and b, and a Born tensor is that of the atom at its site's listed position, with a row for each direction of the field.", "The structure's stability wasn't tested in HSE06.", "The remaining notes are on the crystal's structure and ground state.", "The gap of a halide in r²SCAN is typically 25 to 35% too narrow, by our tests."], "structure": {"cell": {"a": 3.427, "c": 13.712}, "sites": [["Na", "3a", 0, 0, 0], ["H", "3b", 0, 0, 0.5], ["F", "6c", 0, 0, 0.4172]], "relaxed_in": "r²SCAN", "starting_structure": "a measured one, of the deuterated compound, from the Crystallography Open Database"}, "values": {"electronic_permittivity": 1.66, "refractive_index": 1.29, "principal_refractive_indices": [1.264, 1.264, 1.338], "birefringence": 0.074, "reflectance_below_the_gap": 0.016, "electronic_polarisability_Å3_per_formula_unit": 2.01, "electronic_permittivity_tensor": [[1.6, 0, 0], [0, 1.6, 0], [0, 0, 1.79]], "born_charges_e": [{"site": "Na", "mean": 1.04, "tensor": [[1.04, 0, 0], [0, 1.04, 0], [0, 0, 1.03]]}, {"site": "H", "mean": 0.92, "tensor": [[0.35, 0, 0], [0, 0.35, 0], [0, 0, 2.05]]}, {"site": "F", "mean": -0.98, "tensor": [[-0.7, 0, 0], [0, -0.7, 0], [0, 0, -1.54]]}]}, "measured": ["Measured: refractive index 1.33 (single crystal, at 589 nm, along c).", "Measured: refractive index 1.331 (at 589 nm, greatest principal value).", "Measured: refractive index 1.26 (at 589 nm, middle principal value)."], "ground_state": {"method": "r²SCAN", "program": "dft", "energy_above_hull_meV_per_atom": 0, "magnetic_order": "none"}, "run_times": {"this_property": ["HSE06 single point (4 atoms, 108 k-points): 5 s on 16 vCPUs (AMD EPYC).", "HSE06 DFPT permittivity and Born charges with their ground state (4 atoms, 108 k-points, further k-points of its own for the field's response): 11 s on 16 vCPUs (AMD EPYC).", "Together these used 4.3 vCPU-minutes."]}}